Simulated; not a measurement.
{"formula": "TmPdSn", "space_group": "P-62m", "property": "electron–phonon coupling and superconductivity", "method": {"name": "Harmonic phonons and their coupling to the electrons by linear response in r²SCAN, without spin–orbit coupling, and then the isotropic Eliashberg equations, with an assumed μ* of 0.13, the conventional value (arXiv:cond-mat/9604124), which we take at the phonons' root mean square energy", "program": "our DFT code", "known_error": "In our tests on 39 superconductors it gave 0.3 to 5.5 times the measured transition temperature, and typically 1.3 times, on 20 its λ was typically 1.5 times the value inferred from experiment, and a few metals that hardly superconduct, or don't, got transitions of up to 12 K, but no crystal in those tests has 4f moments."}, "notes": ["The mesh of phonons stands for a supercell 12 Å wide. The electrons' smearing of 0.4 eV, with which the phonons were calculated, can hide a weak charge-density wave. For the sums over the Fermi surface, the phonons and their coupling were interpolated onto a much denser mesh.", "The anisotropic transition temperature is from equations that let the gap vary over the Fermi surface, and follow the density of states away from the Fermi level.", "The 4f moments of Tm, which would break the pairs and could remove any transition, are left out.", "A transition temperature of zero means that none was found down to 0.1 K.", "The remaining notes are on the crystal's structure and ground state.", "Tm is calculated as trivalent, with its 4f electrons held in the core, so their moment and levels are left out. Its PAW file is pslibrary's, regenerated with an added f projector that was set by agreement with VASP.", "The ground state's values with spin–orbit coupling are our DFT code's without it, plus the changes that VASP finds in r²SCAN, since our DFT code can't add it with our PAW files that hold 4f electrons in the core."], "caution": "Some of these results are doubtful; see the notes after them.", "structure": {"cell": {"a": 7.438, "c": 3.946}, "sites": [["Tm", "3f", 0.406, 0, 0], ["Pd", "1a", 0, 0, 0], ["Pd", "2d", "1/3", "2/3", 0.5], ["Sn", "3g", 0.7403, 0, 0.5]], "relaxed_in": "r²SCAN", "starting_structure": "a calculated one from the Materials Project"}, "values": {"electron_phonon_coupling_lambda": 0.35, "lambda_by_the_element_that_moves": {"Tm": 0.14, "Pd": 0.11, "Sn": 0.1}, "three_lowest_branches_share_of_lambda_percent": 34, "most_strongly_coupled_share_of_the_zone_that_gives_half_of_lambda_percent": 39, "superconducting_temperature_without_4f_moments_K": 0.0, "superconducting_temperature_at_other_mu_star_without_4f_moments_K": {"0.10": 0.17, "0.16": 0}, "superconducting_temperature_anisotropic_without_4f_moments_K": 0.26, "sommerfeld_coefficient_with_phonon_enhancement_mJ_per_K2_per_mol_of_formula_units": 3.8, "states_of_both_spins_at_fermi_level_per_eV_per_atom": 0.4, "plasma_energy_eV": 3.3, "root_mean_square_fermi_speed_1e6_m_per_s": 0.47, "coupling_weighted_logarithmic_mean_phonon_energy_meV": 9.6, "coupling_weighted_root_mean_square_phonon_energy_meV": 12, "lambda_times_mean_square_phonon_energy_meV2": 49, "phonon_energy_below_which_half_of_lambda_lies_meV": 10, "highest_phonon_energy_meV": 25}, "ground_state": {"method": "r²SCAN", "program": "our DFT code", "energy_above_hull_meV_per_atom": 0, "magnetic_order_without_4f_moments": "none"}, "notes_on_the_results": {"notes": ["The values aren't for the structure given, but for the one to which it relaxes again in r²SCAN, where its volume is the same and its cell's proportions change by 2%.", "The density of states is averaged over much less than 0.1 eV, and a mean over that range differs from it.", "With an eighth of the points on the mesh for the Fermi surface, λ comes out 1% lower. The full mesh's density of states is within 3% of the converged one. The phonons' own mesh wasn't refined. At q = (0, 0, 0.5) and q = (0.5, 0, 0.5) in the reciprocal axes of the cell that is given, where a distortion would double the primitive cell, the phonons are merely interpolated, so an instability there could be missed.", "A run warned that the anisotropic equations gave gaps of both signs. An assumed μ* can then stand for too little repulsion, so their transition temperature may be too high.", "The remaining notes are on the crystal's structure and ground state.", "Learned potentials relaxed some other structures of this formula and put them higher, and DFT didn't calculate them, so one may still be lower."]}, "run_times": {"this_property": ["Our DFT code, r²SCAN single point, 2 runs (9 atoms): 6 s (54 k-points) and 54 s (637 k-points) on 4 vCPUs.", "Our DFT code, r²SCAN relaxation (9 atoms, 250 k-points, 6 steps): 55 s on 4 vCPUs (Intel Xeon).", "Our DFT code, r²SCAN DFPT electron–phonon coupling with its ground state, Boltzmann resistivity and Eliashberg equations (9 atoms, 324 k-points, 12-point q-mesh, 6,144-point fine k- and q-mesh): 14 min on 60 vCPUs (Intel Xeon).", "Together these used 14 vCPU-hours."]}}